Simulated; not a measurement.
{"formula": "Ba2TiSi2O8", "space_group": "P4bm", "property": "point defect", "of": {"defect": "interstitial H"}, "method": {"name": "HSE06 supercell at one k-point, with the atoms held where r²SCAN left them after a search in PBEsol, and corrected for its size", "program": "VASP 6.6.1, with our DFT code for the band gap and the permittivities, and pydefect 0.10.1 for the correction", "known_error": "Hydrogen's levels were 0.09 eV from measured ones on average in eight semiconductors, though in wide gaps it came out deep where a shallow state is also seen."}, "notes": ["Charges from +1 to −1 were calculated, in a supercell of 52 atoms whose images lie 10.0 Å apart. There, at one mean-value k-point, away from Γ, VASP relaxed eleven defect structures with PBEsol, and then, with r²SCAN, the best at each charge that the defect held. A relaxation stops, often at its first step in the second functional, once it is predicted to gain under 4 meV more in the first or 8 meV in the second, and that gain is counted. One that runs out of steps may have up to 50 meV left. The size correction (after Kumagai and Oba) uses a static permittivity of 8.1 to 16.4 by axis.", "Only its likeliest places were calculated, so a lower one may have been missed. Only the nearest neighbours are listed, so longer bonds may be left out.", "In such a compound of Ti, HSE06's gap may be too wide as well as too narrow, and the levels' depths err with it.", "The remaining notes are on the crystal's structure and ground state.", "In a wide-gap oxide of Ti, V, Nb, Ta, Mo or W, the gap in r²SCAN is typically 0 to 15% below the measured edge of absorption, by our tests."], "values": {"host_band_gap_eV": 5.85, "stable_charges": [1, 0, -1], "transition_levels": [{"charges": "+1/0", "above_valence_band_eV": 4.0, "below_conduction_band_eV": 1.84}, {"charges": "0/-1", "above_valence_band_eV": 4.65, "below_conduction_band_eV": 1.2}]}, "structure": {"cell": {"a": 8.552, "c": 5.214}, "sites": [["Ba", "4c", 0.1731, 0.6731, 0], ["Ti", "2a", 0, 0, 0.4596], ["Si", "4c", 0.3719, 0.8719, 0.4831], ["O", "2a", 0, 0, 0.7833], ["O", "2b", 0.5, 0, 0.3673], ["O", "4c", 0.3736, 0.8736, 0.7884], ["O", "8d", 0.0772, 0.2073, 0.3518]], "relaxed_in": "r²SCAN", "starting_structure": "a measured one from the Crystallography Open Database"}, "ground_state": {"method": "r²SCAN", "program": "our DFT code", "energy_above_hull_meV_per_atom": 0, "magnetic_order": "none"}, "notes_on_the_results": {"notes": ["VASP then ran HSE06 on three of the defect's structures and on the perfect cell, with the atoms held. Those are the states that were stable in r²SCAN or might become so, and the hybrid hasn't tested any other charge. The valence-band top is the perfect cell's highest level, moved by r²SCAN's step from its k-point to the true top, and the gap of 5.8 eV is HSE06's by our DFT code.", "As the Fermi level rises through the gap, the defect's charge goes from +1 to 0, then −1. (+1/0) lies 4.00 eV above the valence-band top and 1.84 eV below the conduction-band bottom. (0/−1) lies 4.65 eV above the valence-band top and 1.20 eV below the conduction-band bottom.", "Counting from the valence-band top, the study from r²SCAN's energies, in the same gap, has (+1/−1) at 4.23 eV.", "At a charge of +1, it has 1 O at 1.05 Å. At a charge of 0, with one unpaired electron and 95% of the atoms' spin on one Ti, it has 1 O at 0.99 Å. At a charge of −1, it has 1 Si at 1.64 Å and 1 Ba at 2.46 Å."]}, "run_times": {"this_property": ["Our DFT code, r²SCAN single point (26 atoms, 24 k-points): 9 s on 4 vCPUs (Intel Xeon 6975P-C).", "Our DFT code, HSE06 single point with band energies (26 atoms, 16 k-points, bands at 5 k-points): 2.0 min on 16 vCPUs (AMD EPYC).", "Our DFT code, r²SCAN single point with band energies (26 atoms, 54 k-points, bands at 4 k-points): 25 s on 4 vCPUs (Intel Xeon 6975P-C).", "Our DFT code, r²SCAN DFPT Γ-point phonons, permittivity and Born charges with their ground state (26 atoms, 24 k-points, further k-points of its own for the field's response): 98 s on 16 vCPUs (AMD EPYC).", "pydefect, finite-size charge corrections, 13 runs: 2 to 3 s each on 4 vCPUs (AMD EPYC), summing to 28 s.", "Its runs, timed or not, include those on the perfect crystal, and the semilocal search for the defect's structures."]}}